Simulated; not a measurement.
{"series": "Wet etching of Si(OH)₃–SiH₂PH₂, with 3 further water molecules", "what_changes": "the etchant", "about": "These values are gathered from the members' own records, and the series may have further members that aren't given here. A pair of members is compared in the methods that have both. The methods disagree on it if two put it in opposite orders, each by more than any stated margin, and it's otherwise too close to tell if one is within that margin. Signs are counted likewise. A percentage is null where the mean size is within the margin. Agreement between methods doesn't show that they're right.", "quantities": [{"quantity": "the free-energy barrier at 25 °C, in kJ/mol, as the largest rise from the separate reactants, their complex or an intermediate", "methods_and_checks": ["Each cluster is a free molecule, whose name gives the bond that breaks after a dash, or as atoms 1 and 2 of its SMILES, and one step's rate isn't a film's etch rate. The functionals' values are def2-TZVPD single points by PySCF 2.15.1, in SMD water unless another continuum is named, on B3LYP-D4's structures, which a learned potential proposed, and with B3LYP-D4's vibrations. Any CCSD(T) is Psi4 1.11's DLPNO, with MP2's correction to the basis limit and ωB97M-V's solvation. The separate reactants are the cluster alone, and the etchant with its waters, each at 1 mol/L but for water, which is pure. Every method's barrier is along the path whose top is the lowest found by ωB97M-V, though it may start from a minimum beside that path, and every method's highest free energy is on that same path, which needn't be the lowest by the other methods. These calculations missed their check against measurements. ωB97M-V's barriers are 13 kJ/mol (17%) off on average for molecules in water, and order 49 of 53 clearly different pairs rightly, but its differences are about as far off as the measured ones are large. Against films' etch rates it's 27 kJ/mol (30%) off for Si, Ge and their compounds, and 44 (54%) too low for metals' oxides. It orders only 24 of 35 clear pairs of films rightly, and wrongly makes nitride faster than silica in dilute HF, and Ge slower than Si in H₂O₂.", {"for": ["OH⁻"], "about": "Water's own path also runs in such a bath, so a barrier above water's doesn't mean that this etchant slows the step."}, {"for": ["H₂O₂, as an oxidant", "HO₂⁻, as an oxidant", "peracetic acid, as an oxidant"], "about": "In our oxidations by peroxides, ωB97M-V is on average 14 kJ/mol (about 12% of the barrier) above CCSD(T) at 100 highest saddles whose O–O is over 1.7 Å, by up to 49, but on average level with it at 292 shorter ones. So a barrier with a long O–O is probably too high, and its choice between two mechanisms with unlike O–O lengths is unreliable."}, {"for": ["H₂O₂, as an oxidant", "HO₂⁻, as an oxidant", "peracetic acid, as an oxidant"], "about": "The products' complex is the lowest oxidised form that was found, which may lie further steps beyond the last saddle."}], "members": [{"member": "water", "note": "Associative.", "ωB97M-V": 94.5, "PBE0-D3(BJ)": 91.8, "r²SCAN-D4": 87.4, "LC-ωPBE-D3(BJ)": 110.0, "CCSD(T)": 107.7, "ωB97M-V in C-PCM": 99.9}, {"member": "OH⁻", "note": "Associative.", "ωB97M-V": 52.2, "PBE0-D3(BJ)": 59.8, "r²SCAN-D4": 55.6, "LC-ωPBE-D3(BJ)": 55.4, "CCSD(T)": 58.3, "ωB97M-V in C-PCM": 50.7}, {"member": "HF", "note": "Associative.", "ωB97M-V": 76.0, "PBE0-D3(BJ)": 72.6, "r²SCAN-D4": 70.0, "LC-ωPBE-D3(BJ)": 90.2, "CCSD(T)": 85.5, "ωB97M-V in C-PCM": 79.5}, {"member": "F⁻", "note": "Associative.", "ωB97M-V": 40.4, "PBE0-D3(BJ)": 49.0, "r²SCAN-D4": 45.2, "LC-ωPBE-D3(BJ)": 67.5, "CCSD(T)": 43.1, "ωB97M-V in C-PCM": 33.3}, {"member": "HF₂⁻", "note": "Associative.", "ωB97M-V": 63.1, "PBE0-D3(BJ)": 64.7, "r²SCAN-D4": 57.6, "LC-ωPBE-D3(BJ)": 87.2, "CCSD(T)": 72.4, "ωB97M-V in C-PCM": 55.6}, {"member": "H₂O₂, as an oxidant", "note": "Oxidation in several steps.", "ωB97M-V": 104.6, "PBE0-D3(BJ)": 91.6, "r²SCAN-D4": 62.2, "LC-ωPBE-D3(BJ)": 126.9, "ωB97M-V in C-PCM": 98.9}, {"member": "HO₂⁻, as an oxidant", "note": "Oxidation in several steps.", "ωB97M-V": 43.6, "PBE0-D3(BJ)": 42.0, "r²SCAN-D4": 40.6, "LC-ωPBE-D3(BJ)": 69.4, "CCSD(T)": 41.0, "ωB97M-V in C-PCM": 35.3}, {"member": "peracetic acid, as an oxidant", "note": "Oxidation in several steps.", "ωB97M-V": 75.4, "PBE0-D3(BJ)": 75.0, "r²SCAN-D4": 67.8, "LC-ωPBE-D3(BJ)": 89.3, "ωB97M-V in C-PCM": 83.2}], "agreement": {"margin": 4.0, "all methods": {"on_each_member's_sign": {"agree": 8, "disagree": 0}, "on_each_pair's_order": {"agree": 18, "disagree": 5, "too_close_to_tell": 5}}, "PBE0-D3(BJ) against ωB97M-V": {"on_each_member's_sign": {"agree": 8, "disagree": 0}, "on_each_pair's_order": {"agree": 25, "disagree": 0, "too_close_to_tell": 3}, "mean_difference": -0.413, "mean_absolute_difference_as_percent_of_the_mean_size": 7.1, "mean_absolute_difference_in_changes_between_members_as_percent_of_their_mean_size": 28.0}, "r²SCAN-D4 against ωB97M-V": {"on_each_member's_sign": {"agree": 8, "disagree": 0}, "on_each_pair's_order": {"agree": 22, "disagree": 3, "too_close_to_tell": 3}, "mean_difference": -7.92, "mean_absolute_difference_as_percent_of_the_mean_size": 14.5, "mean_absolute_difference_in_changes_between_members_as_percent_of_their_mean_size": 50.6}, "LC-ωPBE-D3(BJ) against ωB97M-V": {"on_each_member's_sign": {"agree": 8, "disagree": 0}, "on_each_pair's_order": {"agree": 22, "disagree": 2, "too_close_to_tell": 4}, "mean_difference": 18.3, "mean_absolute_difference_as_percent_of_the_mean_size": 26.6, "mean_absolute_difference_in_changes_between_members_as_percent_of_their_mean_size": 33.4}, "ωB97M-V in C-PCM against ωB97M-V": {"on_each_member's_sign": {"agree": 8, "disagree": 0}, "on_each_pair's_order": {"agree": 25, "disagree": 0, "too_close_to_tell": 3}, "mean_difference": -1.67, "mean_absolute_difference_as_percent_of_the_mean_size": 8.5, "mean_absolute_difference_in_changes_between_members_as_percent_of_their_mean_size": 27.1}, "CCSD(T) against ωB97M-V": {"on_each_member's_sign": {"agree": 6, "disagree": 0}, "on_each_pair's_order": {"agree": 14, "disagree": 0, "too_close_to_tell": 1}, "mean_difference": 6.37, "mean_absolute_difference_as_percent_of_the_mean_size": 11.7, "mean_absolute_difference_in_changes_between_members_as_percent_of_their_mean_size": 27.1}}}, {"quantity": "the path's highest free energy above the separate reactants at 25 °C, in kJ/mol", "methods_and_checks": ["Each cluster is a free molecule, whose name gives the bond that breaks after a dash, or as atoms 1 and 2 of its SMILES, and one step's rate isn't a film's etch rate. The functionals' values are def2-TZVPD single points by PySCF 2.15.1, in SMD water unless another continuum is named, on B3LYP-D4's structures, which a learned potential proposed, and with B3LYP-D4's vibrations. Any CCSD(T) is Psi4 1.11's DLPNO, with MP2's correction to the basis limit and ωB97M-V's solvation. The separate reactants are the cluster alone, and the etchant with its waters, each at 1 mol/L but for water, which is pure. Every method's barrier is along the path whose top is the lowest found by ωB97M-V, though it may start from a minimum beside that path, and every method's highest free energy is on that same path, which needn't be the lowest by the other methods. These calculations missed their check against measurements. ωB97M-V's barriers are 13 kJ/mol (17%) off on average for molecules in water, and order 49 of 53 clearly different pairs rightly, but its differences are about as far off as the measured ones are large. Against films' etch rates it's 27 kJ/mol (30%) off for Si, Ge and their compounds, and 44 (54%) too low for metals' oxides. It orders only 24 of 35 clear pairs of films rightly, and wrongly makes nitride faster than silica in dilute HF, and Ge slower than Si in H₂O₂.", {"for": ["OH⁻"], "about": "Water's own path also runs in such a bath, so a barrier above water's doesn't mean that this etchant slows the step."}, {"for": ["H₂O₂, as an oxidant", "HO₂⁻, as an oxidant", "peracetic acid, as an oxidant"], "about": "In our oxidations by peroxides, ωB97M-V is on average 14 kJ/mol (about 12% of the barrier) above CCSD(T) at 100 highest saddles whose O–O is over 1.7 Å, by up to 49, but on average level with it at 292 shorter ones. So a barrier with a long O–O is probably too high, and its choice between two mechanisms with unlike O–O lengths is unreliable."}, {"for": ["H₂O₂, as an oxidant", "HO₂⁻, as an oxidant", "peracetic acid, as an oxidant"], "about": "The products' complex is the lowest oxidised form that was found, which may lie further steps beyond the last saddle."}], "members": [{"member": "water", "ωB97M-V": 94.5, "PBE0-D3(BJ)": 91.8, "r²SCAN-D4": 87.4, "LC-ωPBE-D3(BJ)": 110.0, "CCSD(T)": 107.7, "ωB97M-V in C-PCM": 99.9}, {"member": "OH⁻", "ωB97M-V": 34.9, "PBE0-D3(BJ)": 39.8, "r²SCAN-D4": 32.5, "LC-ωPBE-D3(BJ)": 43.7, "CCSD(T)": 40.7, "ωB97M-V in C-PCM": 27.5}, {"member": "HF", "ωB97M-V": 76.0, "PBE0-D3(BJ)": 72.6, "r²SCAN-D4": 70.0, "LC-ωPBE-D3(BJ)": 90.2, "CCSD(T)": 85.5, "ωB97M-V in C-PCM": 79.5}, {"member": "F⁻", "ωB97M-V": 40.4, "PBE0-D3(BJ)": 49.0, "r²SCAN-D4": 45.2, "LC-ωPBE-D3(BJ)": 67.5, "CCSD(T)": 43.1, "ωB97M-V in C-PCM": 33.3}, {"member": "HF₂⁻", "ωB97M-V": 63.1, "PBE0-D3(BJ)": 64.7, "r²SCAN-D4": 57.6, "LC-ωPBE-D3(BJ)": 87.2, "CCSD(T)": 72.4, "ωB97M-V in C-PCM": 55.6}, {"member": "H₂O₂, as an oxidant", "ωB97M-V": 104.6, "PBE0-D3(BJ)": 91.6, "r²SCAN-D4": 62.2, "LC-ωPBE-D3(BJ)": 126.9, "ωB97M-V in C-PCM": 98.9}, {"member": "HO₂⁻, as an oxidant", "ωB97M-V": 40.0, "PBE0-D3(BJ)": 34.4, "r²SCAN-D4": 30.1, "LC-ωPBE-D3(BJ)": 68.7, "CCSD(T)": 38.0, "ωB97M-V in C-PCM": 27.8}, {"member": "peracetic acid, as an oxidant", "ωB97M-V": 75.4, "PBE0-D3(BJ)": 75.0, "r²SCAN-D4": 67.8, "LC-ωPBE-D3(BJ)": 89.3, "ωB97M-V in C-PCM": 83.2}], "agreement": {"margin": 4.0, "all methods": {"on_each_member's_sign": {"agree": 8, "disagree": 0}, "on_each_pair's_order": {"agree": 19, "disagree": 4, "too_close_to_tell": 5}}, "PBE0-D3(BJ) against ωB97M-V": {"on_each_member's_sign": {"agree": 8, "disagree": 0}, "on_each_pair's_order": {"agree": 24, "disagree": 1, "too_close_to_tell": 3}, "mean_difference": -1.25, "mean_absolute_difference_as_percent_of_the_mean_size": 7.6, "mean_absolute_difference_in_changes_between_members_as_percent_of_their_mean_size": 25.1}, "r²SCAN-D4 against ωB97M-V": {"on_each_member's_sign": {"agree": 8, "disagree": 0}, "on_each_pair's_order": {"agree": 22, "disagree": 3, "too_close_to_tell": 3}, "mean_difference": -9.51, "mean_absolute_difference_as_percent_of_the_mean_size": 16.2, "mean_absolute_difference_in_changes_between_members_as_percent_of_their_mean_size": 42.7}, "LC-ωPBE-D3(BJ) against ωB97M-V": {"on_each_member's_sign": {"agree": 8, "disagree": 0}, "on_each_pair's_order": {"agree": 24, "disagree": 0, "too_close_to_tell": 4}, "mean_difference": 19.3, "mean_absolute_difference_as_percent_of_the_mean_size": 29.2, "mean_absolute_difference_in_changes_between_members_as_percent_of_their_mean_size": 27.5}, "ωB97M-V in C-PCM against ωB97M-V": {"on_each_member's_sign": {"agree": 8, "disagree": 0}, "on_each_pair's_order": {"agree": 24, "disagree": 0, "too_close_to_tell": 4}, "mean_difference": -2.9, "mean_absolute_difference_as_percent_of_the_mean_size": 10.7, "mean_absolute_difference_in_changes_between_members_as_percent_of_their_mean_size": 27.1}, "CCSD(T) against ωB97M-V": {"on_each_member's_sign": {"agree": 6, "disagree": 0}, "on_each_pair's_order": {"agree": 12, "disagree": 0, "too_close_to_tell": 3}, "mean_difference": 6.42, "mean_absolute_difference_as_percent_of_the_mean_size": 12.2, "mean_absolute_difference_in_changes_between_members_as_percent_of_their_mean_size": 23.3}}}, {"quantity": "the free energy of the whole reaction with the neutral reagent, between separate molecules with no explicit water at 25 °C, in kJ/mol", "methods_and_checks": ["Each cluster is a free molecule, whose name gives the bond that breaks after a dash, or as atoms 1 and 2 of its SMILES, and one step's rate isn't a film's etch rate. The functionals' values are def2-TZVPD single points by PySCF 2.15.1, in SMD water unless another continuum is named, on B3LYP-D4's structures, which a learned potential proposed, and with B3LYP-D4's vibrations. Any CCSD(T) is Psi4 1.11's DLPNO, with MP2's correction to the basis limit and ωB97M-V's solvation. The separate reactants are the cluster alone, and the etchant with its waters, each at 1 mol/L but for water, which is pure.", "Against eight measured equilibria, ωB97M-V's net reactions are 28 kJ/mol (109%) too favourable for the four in which HF replaces a borate's OH, and 6 (47%) off on average for the rest.", {"for": ["HF"], "about": "Against the NBS tables (Wagman et al., J. Phys. Chem. Ref. Data 11, Suppl. 2, 1982), ωB97M-V in SMD hydrates a lone HF 14 kJ/mol (43%) too weakly, and a water 4 kJ/mol (16%) too strongly, which by itself makes the side with HF too high."}], "members": [{"member": "water", "ωB97M-V": -127.7, "PBE0-D3(BJ)": -106.4, "r²SCAN-D4": -120.9, "LC-ωPBE-D3(BJ)": -112.9, "CCSD(T)": -123.5, "ωB97M-V in C-PCM": -133.5}, {"member": "HF", "ωB97M-V": -161.9, "PBE0-D3(BJ)": -139.3, "r²SCAN-D4": -157.1, "LC-ωPBE-D3(BJ)": -146.0, "CCSD(T)": -158.7, "ωB97M-V in C-PCM": -165.3}, {"member": "H₂O₂, as an oxidant", "ωB97M-V": -550.4, "PBE0-D3(BJ)": -523.4, "r²SCAN-D4": -538.7, "LC-ωPBE-D3(BJ)": -539.2, "CCSD(T)": -559.4, "ωB97M-V in C-PCM": -552.2}, {"member": "peracetic acid, as an oxidant", "ωB97M-V": -553.8, "PBE0-D3(BJ)": -524.4, "r²SCAN-D4": -532.6, "LC-ωPBE-D3(BJ)": -543.6, "CCSD(T)": -560.1, "ωB97M-V in C-PCM": -553.7}], "agreement": {"margin": 4.0, "all methods": {"on_each_member's_sign": {"agree": 4, "disagree": 0}, "on_each_pair's_order": {"agree": 5, "disagree": 1}}, "PBE0-D3(BJ) against ωB97M-V": {"on_each_member's_sign": {"agree": 4, "disagree": 0}, "on_each_pair's_order": {"agree": 5, "disagree": 0, "too_close_to_tell": 1}, "mean_difference": 25.1, "mean_absolute_difference_as_percent_of_the_mean_size": 7.2, "mean_absolute_difference_in_changes_between_members_as_percent_of_their_mean_size": 1.7}, "r²SCAN-D4 against ωB97M-V": {"on_each_member's_sign": {"agree": 4, "disagree": 0}, "on_each_pair's_order": {"agree": 5, "disagree": 0, "too_close_to_tell": 1}, "mean_difference": 11.1, "mean_absolute_difference_as_percent_of_the_mean_size": 3.2, "mean_absolute_difference_in_changes_between_members_as_percent_of_their_mean_size": 3.2}, "LC-ωPBE-D3(BJ) against ωB97M-V": {"on_each_member's_sign": {"agree": 4, "disagree": 0}, "on_each_pair's_order": {"agree": 5, "disagree": 0, "too_close_to_tell": 1}, "mean_difference": 13.0, "mean_absolute_difference_as_percent_of_the_mean_size": 3.7, "mean_absolute_difference_in_changes_between_members_as_percent_of_their_mean_size": 1.2}, "CCSD(T) against ωB97M-V": {"on_each_member's_sign": {"agree": 4, "disagree": 0}, "on_each_pair's_order": {"agree": 5, "disagree": 0, "too_close_to_tell": 1}, "mean_difference": -1.98, "mean_absolute_difference_as_percent_of_the_mean_size": 1.6, "mean_absolute_difference_in_changes_between_members_as_percent_of_their_mean_size": 2.9}, "ωB97M-V in C-PCM against ωB97M-V": {"on_each_member's_sign": {"agree": 4, "disagree": 0}, "on_each_pair's_order": {"agree": 5, "disagree": 0, "too_close_to_tell": 1}, "mean_difference": -2.73, "mean_absolute_difference_as_percent_of_the_mean_size": 0.8, "mean_absolute_difference_in_changes_between_members_as_percent_of_their_mean_size": 1.2}}}]}